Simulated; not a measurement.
{"formula": "InAl7N8", "space_group": "Cm", "property": "point defect", "of": {"defect": "In on Al's site", "site": ["Al", "2a", 0.0872, 0, 0.6678]}, "method": {"name": "r²SCAN supercell at one k-point, searched from several starting structures in PBEsol, corrected for its size, and set against HSE06's band edges, with the energies of the states that are stable or nearly so from a larger supercell of 128 atoms", "program": "VASP 6.6.1, with our DFT code for the band edges and the permittivity, and pydefect 0.10.1 for the correction", "known_error": "This sort of defect wasn't checked systematically, but donors' levels deeper than 0.1 eV were 0.4 eV from measured ones on average, and anion vacancies' 0.6 eV; formation energies were 0.5 eV off for Schottky and Frenkel pairs, nearly all in halides, and a like calculation of neutral oxygen vacancies was 0.8 eV off; those tests had no larger supercell."}, "notes": ["An electron that might trap itself beside it wasn't sought. Only the nearest neighbours are listed, so longer bonds may be left out. An element's sites are numbered in the order in which the structure lists them. HSE06 often makes so wide a gap too narrow, by a few tenths of an eV or, in the widest, by over 2 eV, so levels may lie further from one edge or both than is given, and one just inside the true gap may be missed. The edges' error also passes into the formation energies of charged states, and of those with a shallow or localised carrier.", "The remaining notes are on the crystal's structure and ground state.", "The gap in r²SCAN is typically 20 to 30% too narrow, by our tests."], "caution": "Some of these results are doubtful; see the notes after them.", "values": {"host_band_gap_eV": 4.53, "stable_charges": [0], "transition_levels": [], "formation_energy_with_fermi_level_at_valence_band_top_eV": {"0": 0.28, "-1": 5.49}, "formation_energy_with_fermi_level_in_mid_gap_eV": 0.28, "growth_for_these_energies": {"chemical_potentials_from_elements_at_0_K_eV": {"In": 0.0, "Al": -3.06}, "in_equilibrium_with": ["the phases into which the crystal would decompose, in its place", "elemental In", "solid AlN from the Materials Project"]}}, "structure": {"cell": {"a": 10.17, "b": 6.314, "c": 7.463, "beta": 132.77}, "sites": [["In", "2a", 0, 0, 0], ["Al", "2a", 0.0872, 0, 0.6678], ["Al", "2a", 0.5007, 0, 0.0077], ["Al", "2a", 0.5767, 0, 0.6676], ["Al", "4b", 0.2497, 0.2528, 0.5039], ["Al", "4b", 0.3372, 0.2498, 0.1753], ["N", "2a", 0.2086, 0, 0.0022], ["N", "2a", 0.277, 0, 0.6696], ["N", "2a", 0.6919, 0, 0.0059], ["N", "2a", 0.7505, 0, 0.6437], ["N", "4b", 0.0273, 0.2674, 0.1858], ["N", "4b", 0.4389, 0.2528, 0.5055]], "relaxed_in": "r²SCAN", "starting_structure": "an ordered model of a disordered alloy, made by putting other elements into a structure from the Materials Project or the Crystallography Open Database and relaxing it with the learned potential PET-OMat"}, "ground_state": {"method": "r²SCAN", "program": "our DFT code", "energy_above_hull_meV_per_atom": 46, "magnetic_order": "none"}, "notes_on_the_results": {"notes": ["Charges from +2 to −2 were calculated, in a supercell of 64 atoms whose images lie 9.8 Å apart. There, at one mean-value k-point, away from Γ, VASP relaxed 79 defect structures with PBEsol, and then, with r²SCAN, the best at each charge that the defect held. A relaxation stops, often at its first step in the second functional, once it is predicted to gain under 4 meV more in the first or 8 meV in the second, and that gain is counted. One that runs out of steps may have up to 50 meV left. The size correction (after Kumagai and Oba) uses a static permittivity of 8.2 to 9.5 by axis. Each of three sites of Al had its own search through the charges. The numbers here are for the site Al1, on which the defect costs least in r²SCAN, to within 0.1 eV, in mid-gap. Of the five sites that Al has, only three were calculated.", "Aligned by the mean electrostatic potential, HSE06's valence-band top lies 0.64 eV below r²SCAN's, and its conduction-band bottom 0.08 eV above r²SCAN's, whose gap is 3.81 eV with the supercell's settings. Unless it is said below, a deep level stays put while those edges move, so its depth changes by that edge's shift.", "With r²SCAN, VASP also relaxed the states that are stable or nearly so in a larger supercell, of 128 atoms whose images lie 12.0 Å apart, and corrected them likewise. That changed their energies by 0.00 eV at 0. The results include those changes, while the structures and any other state's energy are the first cell's. Counting from the valence-band top, the first cell alone gave no level in the gap.", "The defect is neutral at every Fermi level, with no level in the gap.", "At a charge of 0, it has 4 N at 2.09 to 2.12 Å, where Al had 4 N at 1.89 to 1.92 Å.", "By these energies the crystal can't form from N₂ at 1000 K and 1 bar (−1.03 eV for N), so, of the growths that its competing phases allow, the one that needs the least of that gas is taken, whether or not it is the best. These energies put the crystal 46 meV per atom above its competing phases of other formulas, so it is taken as level with them, which narrows the chemical potentials' range or fixes them.", "The levels on the other sites are only for information, and are from r²SCAN's energies in the first supercell, counted from HSE06's valence-band top. On Al5 it costs 0.11 eV more in mid-gap, and has (+1/0) at 0.11 eV. On Al4 it costs 0.39 eV more in mid-gap, and has no level in the gap.", "With the Fermi level at the valence-band top, the formation energy is 3.15 eV at a charge of +2 and 10.50 eV at −2. By these runs those charges are never stable, and in a larger cell the defect may not keep them."]}, "run_times": {"this_property": ["Our DFT code, r²SCAN single point (16 atoms, 63 k-points): 10 s on 4 vCPUs (AMD EPYC).", "Our DFT code, HSE06 single point (16 atoms, 32 k-points): 27 s on 16 vCPUs (AMD EPYC).", "Our DFT code, r²SCAN single point with band energies (16 atoms, 108 k-points, bands at 4 k-points): 10 s on 4 vCPUs (AMD EPYC).", "Our DFT code, r²SCAN DFPT Γ-point phonons, permittivity and Born charges with their ground state (16 atoms, 63 k-points, 63-point k-mesh for the density and further k-points of its own for the field's response): 34 s on 16 vCPUs (Intel Xeon).", "pydefect, finite-size charge corrections, 90 runs: 1 to 3 s each on 4 vCPUs, summing to 3.7 min.", "Its runs, timed or not, include those on the perfect crystal, and any on an element, but not those behind its hull of competing phases."]}}